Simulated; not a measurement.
{"material": "amorphous Hf₅₈La₂₁Ti₂₁ oxide", "nominal_atomic_percent": {"Hf": 20.03, "La": 7.25, "O": 65.46, "Ti": 7.25}, "how_its_cells_were_made": "The learned potential PET-MAD-S 1.6 cooled 6 melts of about 100 atoms (starting temperature 4100 to 4400 K) at 91 to 97 K/ps, with its pressure corrected to DFT's, to 45% of their starting temperature, and then to 300 K in a few ps. VASP, in r²SCAN+rVV10 without spin, then relaxed each glass's atoms and volume at 0 K. Springs kept the hot anions from pairing. So fast a quench leaves more disorder than a real glass has, and the composition may really crystallise or unmix.", "cell": "Number 4 of 6. One cell's values scatter about the glass's.", "atoms_in_the_cell": {"Hf": 20, "La": 8, "O": 66, "Ti": 7}, "structure": {"method": "A learned potential's quench, last relaxed in r²SCAN+rVV10 by our DFT code.", "cubic_cell_side_angstrom": 11.03, "positions_angstrom": {"Hf": [[10.43, 2.38, 9.78], [5.54, 2.88, 9.02], [4.03, 9.63, 8.02], [3.55, 6.7, 6.55], [8.67, 9.45, 1.17], [3.49, 9.66, 4.41], [3.69, 0.3, 10.73], [5.07, 3.83, 5.05], [5.59, 0.73, 6.09], [9.36, 6.84, 5.51], [1.02, 6.82, 3.72], [5.73, 3.71, 1.85], [1.09, 0.76, 7.93], [4.19, 6.61, 2.71], [1.81, 8.77, 1.15], [10.31, 5.49, 8.15], [8.39, 0.8, 7.8], [1.08, 0.78, 4.31], [2.59, 3.62, 7.61], [7.13, 1.1, 0.18]], "La": [[3.78, 6.06, 10.13], [8.28, 1.0, 3.78], [10.7, 3.36, 5.44], [2.18, 3.43, 1.86], [7.12, 8.37, 8.49], [8.0, 5.66, 10.73], [10.6, 8.88, 9.39], [6.76, 8.44, 4.32]], "O": [[1.88, 7.04, 5.5], [8.22, 6.22, 8.38], [8.57, 7.99, 10.82], [6.44, 3.14, 10.99], [8.97, 0.46, 1.11], [1.71, 1.87, 6.38], [0.34, 9.97, 7.4], [6.24, 5.07, 6.19], [5.38, 5.16, 3.56], [0.34, 0.13, 2.6], [1.65, 5.02, 0.15], [8.26, 6.51, 3.85], [10.74, 8.14, 4.77], [3.66, 7.72, 0.95], [6.88, 10.04, 0.32], [10.67, 9.5, 0.69], [4.54, 10.47, 1.43], [3.02, 0.4, 3.47], [0.72, 4.47, 7.26], [4.92, 7.77, 7.67], [7.22, 2.73, 7.69], [2.49, 8.42, 7.37], [8.44, 1.54, 9.77], [9.97, 5.29, 1.33], [1.93, 10.7, 0.52], [2.85, 5.67, 8.1], [4.41, 5.03, 1.17], [4.35, 9.46, 10.06], [5.94, 7.33, 10.52], [7.42, 4.79, 1.87], [4.6, 2.4, 7.03], [1.2, 2.69, 3.75], [10.15, 1.67, 7.68], [8.7, 10.04, 8.54], [5.9, 10.53, 7.75], [7.95, 7.99, 6.21], [2.46, 5.6, 3.04], [7.61, 0.32, 5.99], [9.49, 4.08, 9.36], [10.27, 1.08, 4.97], [10.67, 7.33, 7.24], [10.61, 5.49, 4.16], [10.43, 6.45, 9.89], [3.43, 4.63, 5.9], [9.13, 4.97, 6.48], [1.27, 2.55, 8.96], [5.83, 7.88, 2.21], [8.27, 9.62, 3.08], [5.4, 10.69, 4.13], [6.18, 4.82, 8.95], [3.83, 1.85, 1.04], [0.46, 7.39, 1.87], [11.03, 0.34, 9.81], [3.73, 3.55, 9.32], [5.48, 1.03, 9.95], [2.52, 8.38, 3.07], [0.13, 2.24, 0.64], [4.35, 2.84, 3.24], [8.95, 3.38, 3.66], [6.27, 2.23, 4.87], [6.44, 1.6, 2.08], [2.83, 0.14, 8.81], [3.9, 10.54, 6.19], [1.5, 7.7, 10.56], [4.42, 7.71, 4.69], [1.62, 9.94, 5.13]], "Ti": [[0.06, 0.38, 0.85], [8.96, 5.01, 2.91], [0.37, 6.19, 0.37], [7.37, 4.67, 7.5], [4.61, 0.92, 2.61], [5.39, 8.68, 0.57], [0.87, 8.59, 6.29]]}}, "density": {"method": "The volume that VASP's r²SCAN+rVV10 gave after the learned potential's quench.", "known_error": "It was 4% from the measured density (root mean square) in 45 oxide glasses and dense films.", "g_per_cm3": 7.51}, "thermal_conductivity": {"method": "Calculated by the harmonic theory of Allen and Feldman, in r²SCAN+rVV10 without spin, by our plane-wave PAW DFT code. That relaxed the cell's atoms again at its volume, to 0.003 eV/Å, and found its force constants by perturbation theory, at 500 eV and Γ. They were interpolated to 4×4×4 wavevectors, with the long-ranged forces of the Born charges. A mode's diffusivity sums its couplings to the others by the heat flux, and we gave that sum's delta function a Gaussian's standard deviation of 1.1 meV, which is four spacings of the lower half of the modes. The modes have Bose–Einstein statistics, and the structure is frozen at every temperature. Anharmonicity, the long free paths of sound waves, any electrons' heat and a film's interfaces are left out.", "known_error": "It usually reads low, and it failed its check on films. For about 55 bulk oxide glasses at room temperature, it gave a median 0.8 of the measured value, and 0.65 to 1.1 for eight in ten. About a quarter of those were measured as diffusivities, which we multiplied by our own heat capacities. For 19 oxide and nitride films the median was 0.8 too, but that range was 0.5 to 1.6, and it predicted the changes between one laboratory's films no better than assuming none. In–Zn and In–Ga–Zn oxides read 0.45 to 0.75, and no oxide of Hf or Zr could be checked. Other temperatures are nearly unchecked, and the cold values can be much lower still, as Si₃N₄'s was at 100 K.", "at_300_k_w_per_m_k": 0.763, "along_x_y_and_z_at_300_k_w_per_m_k": [0.763, 0.752, 0.773], "by_temperature_w_per_m_k": {"100 K": 0.38, "150 K": 0.522, "200 K": 0.63, "250 K": 0.707, "300 K": 0.763, "400 K": 0.832, "500 K": 0.87, "600 K": 0.893}}, "dielectric_response": {"method": "Perturbation theory in r²SCAN+rVV10 by our DFT code, on a shifted 2×2×2 mesh, with the ions' part from the harmonic modes at Γ. One soft mode can dominate that part in a cell.", "known_error": "These weren't themselves checked against measurements. In 356 oxide cells both constants were a median 2% above those of a method in VASP, whose static constant erred by about 25% against measured oxides. That one was 1.6 to 1.8 times too high for five of nine films with much La or Zr, and only 0.4 to 0.6 of the four highest measured constants, those of Nb₂O₅, SrTa₂O₆, LaLuO₃ and a bismuth borate.", "electronic_dielectric_constant": 4.42, "static_dielectric_constant": 22.8, "mean_born_charges_e": {"Hf": 4.96, "La": 4.36, "O": -2.55, "Ti": 4.89}}, "run_times": ["r²SCAN+rVV10 relaxation, perturbation theory with a field and Allen–Feldman sums in our DFT code (101 atoms): 644 s on 16 vCPUs (AMD EPYC)."]}